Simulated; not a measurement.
{"material": "amorphous HfO₂", "nominal_atomic_percent": {"Hf": 33.33, "O": 66.67}, "how_its_cells_were_made": "The learned potential PET-MAD-S 1.6 cooled 6 melts of about 99 atoms (starting temperature 4300 to 4500 K) at 95 to 99 K/ps, with its pressure corrected to DFT's, to 45% of their starting temperature, and then to 300 K in a few ps. VASP, in r²SCAN+rVV10 without spin, then relaxed each glass's atoms and volume at 0 K. Springs kept the hot anions from pairing. So fast a quench leaves more disorder than a real glass has, and the composition may really crystallise or unmix.", "cell": "Number 6 of 6. One cell's values scatter about the glass's.", "atoms_in_the_cell": {"Hf": 33, "O": 66}, "structure": {"method": "A learned potential's quench, last relaxed in r²SCAN+rVV10 by our DFT code.", "cubic_cell_side_angstrom": 10.679, "positions_angstrom": {"Hf": [[10.58, 5.36, 10.58], [10.57, 0.07, 0.1], [3.32, 4.98, 0.98], [6.61, 6.97, 6.52], [7.57, 3.67, 4.92], [5.69, 6.85, 3.05], [10.51, 3.91, 2.96], [2.1, 6.04, 8.52], [3.67, 9.72, 3.24], [10.06, 6.39, 5.85], [9.21, 9.29, 4.91], [0.83, 2.96, 8.86], [9.53, 7.48, 2.17], [2.39, 2.05, 2.5], [8.83, 0.98, 7.72], [1.61, 8.05, 0.46], [0.78, 9.4, 7.8], [3.16, 1.37, 7.29], [4.53, 4.1, 4.08], [0.83, 0.74, 4.99], [3.22, 0.09, 10.57], [4.96, 4.12, 8.24], [6.85, 10.28, 2.93], [8.49, 2.57, 10.46], [3.21, 7.28, 5.87], [7.41, 5.53, 0.68], [8.16, 4.55, 8.02], [8.28, 7.95, 9.22], [6.06, 10.32, 8.92], [5.41, 2.29, 0.83], [6.11, 0.93, 5.84], [5.11, 7.39, 9.8], [1.9, 4.15, 5.85]], "O": [[10.43, 8.28, 6.5], [7.7, 0.94, 9.45], [5.22, 10.64, 4.26], [3.64, 5.24, 5.55], [9.6, 9.43, 8.96], [6.22, 8.22, 8.0], [9.28, 1.2, 0.96], [6.71, 3.41, 8.93], [3.19, 6.81, 10.5], [4.28, 6.16, 8.24], [1.45, 6.12, 6.44], [9.32, 2.86, 8.36], [5.17, 7.44, 5.21], [4.98, 1.08, 9.94], [8.03, 7.63, 5.4], [0.19, 4.86, 8.34], [10.11, 7.23, 4.05], [0.03, 0.94, 8.87], [6.84, 8.9, 10.25], [6.39, 4.97, 6.91], [3.95, 5.77, 2.91], [6.79, 6.21, 9.51], [5.44, 6.29, 0.97], [1.86, 4.71, 10.18], [5.46, 8.79, 2.58], [7.25, 10.47, 7.23], [0.54, 2.07, 3.47], [2.57, 1.57, 9.12], [6.67, 1.01, 1.63], [10.0, 0.09, 6.32], [2.43, 8.05, 7.59], [10.56, 9.0, 1.12], [4.34, 9.28, 9.69], [2.78, 8.36, 4.34], [5.86, 2.6, 4.51], [3.97, 0.9, 1.66], [4.75, 0.11, 7.24], [1.52, 0.98, 0.92], [2.67, 4.03, 7.85], [1.25, 2.34, 6.61], [1.6, 9.65, 9.76], [0.67, 7.1, 9.51], [7.72, 0.08, 4.68], [2.91, 9.24, 1.42], [8.76, 3.21, 3.54], [0.79, 6.55, 1.47], [7.71, 2.23, 6.4], [8.99, 7.01, 0.13], [4.7, 2.62, 6.88], [1.96, 10.54, 6.59], [1.73, 3.93, 1.97], [8.46, 9.09, 2.9], [0.13, 9.93, 4.0], [2.84, 3.05, 4.44], [8.59, 6.61, 7.68], [8.87, 4.73, 6.05], [2.56, 0.55, 3.93], [8.71, 4.68, 9.98], [7.06, 3.54, 0.96], [4.22, 3.33, 2.16], [9.45, 5.13, 1.71], [4.44, 3.93, 10.31], [7.56, 6.72, 2.34], [10.55, 3.21, 10.62], [0.38, 4.76, 4.64], [6.32, 5.17, 4.15]]}}, "density": {"method": "The volume that VASP's r²SCAN+rVV10 gave after the learned potential's quench.", "known_error": "It was 4% from the measured density (root mean square) in 45 oxide glasses and dense films.", "g_per_cm3": 9.47}, "thermal_conductivity": {"method": "Calculated by the harmonic theory of Allen and Feldman, in r²SCAN+rVV10 without spin, by our plane-wave PAW DFT code. That relaxed the cell's atoms again at its volume, to 0.003 eV/Å, and found its force constants by perturbation theory, at 500 eV and Γ. They were interpolated to 4×4×4 wavevectors, with the long-ranged forces of the Born charges. A mode's diffusivity sums its couplings to the others by the heat flux, and we gave that sum's delta function a Gaussian's standard deviation of 1.1 meV, which is four spacings of the lower half of the modes. The modes have Bose–Einstein statistics, and the structure is frozen at every temperature. Anharmonicity, the long free paths of sound waves, any electrons' heat and a film's interfaces are left out.", "known_error": "It usually reads low, and it failed its check on films. For about 55 bulk oxide glasses at room temperature, it gave a median 0.8 of the measured value, and 0.65 to 1.1 for eight in ten. About a quarter of those were measured as diffusivities, which we multiplied by our own heat capacities. For 19 oxide and nitride films the median was 0.8 too, but that range was 0.5 to 1.6, and it predicted the changes between one laboratory's films no better than assuming none. In–Zn and In–Ga–Zn oxides read 0.45 to 0.75, and no oxide of Hf or Zr could be checked. Other temperatures are nearly unchecked, and the cold values can be much lower still, as Si₃N₄'s was at 100 K.", "at_300_k_w_per_m_k": 0.817, "along_x_y_and_z_at_300_k_w_per_m_k": [0.844, 0.868, 0.741], "by_temperature_w_per_m_k": {"100 K": 0.402, "150 K": 0.553, "200 K": 0.67, "250 K": 0.755, "300 K": 0.817, "400 K": 0.895, "500 K": 0.939, "600 K": 0.965}}, "dielectric_response": {"method": "Perturbation theory in r²SCAN+rVV10 by our DFT code, on a shifted 2×2×2 mesh, with the ions' part from the harmonic modes at Γ. One soft mode can dominate that part in a cell.", "known_error": "These weren't themselves checked against measurements. In 356 oxide cells both constants were a median 2% above those of a method in VASP, whose static constant erred by about 25% against measured oxides. That one was 1.6 to 1.8 times too high for five of nine films with much La or Zr, and only 0.4 to 0.6 of the four highest measured constants, those of Nb₂O₅, SrTa₂O₆, LaLuO₃ and a bismuth borate.", "electronic_dielectric_constant": 4.35, "static_dielectric_constant": 17.7, "mean_born_charges_e": {"Hf": 4.92, "O": -2.46}}, "run_times": ["r²SCAN+rVV10 relaxation, perturbation theory with a field and Allen–Feldman sums in our DFT code (99 atoms): 868 s on 16 vCPUs (AMD EPYC)."]}